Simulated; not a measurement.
{"formula": "BaZnSn", "space_group": "P6_3/mmc", "property": "shifts of the vibrations at Γ with pressure", "method": {"name": "harmonic modes at Γ, from force constants by perturbation theory in r²SCAN, in cells with 2% less and more volume, with the shape and atoms relaxed", "program": "The DFT code, with our own scripts for the modes and their slopes", "known_error": "In our only test on a metal, Sb, the slope was nearly twice the measured one, while in 14 insulators without moments, half of 62 measured slopes, all under 10 cm⁻¹ per GPa, were met within 0.4."}, "notes": ["A Grüneisen parameter is −d ln ν/d ln V, and a slope is that times the frequency over the bulk modulus, both at zero pressure and 0 K.", "In our tests, two codes' Grüneisen parameters differed by up to 0.15 for lines above 170 cm⁻¹, and mostly by up to 0.4 for those from 90 to 150, and none under 90 was compared. For a line near 90 cm⁻¹ that pressure softens fast, they were −5.9 and −4.4.", "In our tests on 20 non-magnetic metals in r²SCAN, 1.5 times the k-points along each axis changed the highest line's Grüneisen parameter by 3% or less in 18, and by 10 and 14% in the other two.", "The k-points can move a metal's low modes far: in our tests a denser mesh raised one by half in one metal, and made a large imaginary one real in another.", "The values leave out spin–orbit coupling."], "caution": "Some of these results are doubtful; see the notes after them.", "structure": {"cell": {"a": 4.692, "c": 9.977}, "sites": [["Ba", "2a", 0, 0, 0], ["Zn", "2c", "1/3", "2/3", 0.25], ["Sn", "2d", "1/3", "2/3", 0.75]], "relaxed_in": "r²SCAN", "starting_structure": "a measured one from the Crystallography Open Database"}, "values": {"highest_mode_slope_cm-1_per_GPa": 6.6, "highest_mode_gruneisen_parameter": 1.48, "least_gruneisen_parameter_of_modes_from_50_cm-1": -0.1, "modes": [{"frequency_cm-1": 57, "symmetry": "E2g", "allowed_in": "Raman", "gruneisen_parameter": 2.0, "slope_cm-1_per_GPa": 2.9, "kinetic_energy_and_motion": "Sn 62%, Zn 38%"}, {"frequency_cm-1": 65, "symmetry": "E2u", "allowed_in": "neither Raman nor infrared", "gruneisen_parameter": 1.9, "slope_cm-1_per_GPa": 3.1, "kinetic_energy_and_motion": "Ba 100%"}, {"frequency_cm-1": 74, "symmetry": "B1g", "allowed_in": "neither Raman nor infrared", "gruneisen_parameter": 1.2, "slope_cm-1_per_GPa": 2.3, "kinetic_energy_and_motion": "Zn 81%, Sn 19%"}, {"frequency_cm-1": 75, "symmetry": "A2u", "allowed_in": "infrared", "gruneisen_parameter": -0.1, "slope_cm-1_per_GPa": -0.3, "kinetic_energy_and_motion": "Zn 59%, Sn 40%"}, {"frequency_cm-1": 82, "symmetry": "E1u", "allowed_in": "infrared", "gruneisen_parameter": 2.0, "slope_cm-1_per_GPa": 4.3, "kinetic_energy_and_motion": "Ba 57%, Sn 26%, Zn 17%"}, {"frequency_cm-1": 87, "symmetry": "B1g", "allowed_in": "neither Raman nor infrared", "gruneisen_parameter": 0.7, "slope_cm-1_per_GPa": 1.5, "kinetic_energy_and_motion": "Sn 81%, Zn 19%"}, {"frequency_cm-1": 92, "symmetry": "A2u", "allowed_in": "infrared", "gruneisen_parameter": 2.3, "slope_cm-1_per_GPa": 5.4, "kinetic_energy_and_motion": "Ba 57%, Sn 23%, Zn 20%"}, {"frequency_cm-1": 96, "symmetry": "B2u", "allowed_in": "neither Raman nor infrared", "gruneisen_parameter": 1.9, "slope_cm-1_per_GPa": 4.6, "kinetic_energy_and_motion": "Ba 100%"}, {"frequency_cm-1": 170, "symmetry": "E1u", "allowed_in": "infrared", "gruneisen_parameter": 1.55, "slope_cm-1_per_GPa": 6.8, "kinetic_energy_and_motion": "Zn 63%, Sn 37%"}, {"frequency_cm-1": 172, "symmetry": "E2g", "allowed_in": "Raman", "gruneisen_parameter": 1.48, "slope_cm-1_per_GPa": 6.6, "kinetic_energy_and_motion": "Zn 62%, Sn 38%"}], "bulk_modulus_GPa": 39, "percent_change_of_axes_for_1_percent_of_volume": {"a": 0.26, "c": 0.48}}, "ground_state": {"method": "r²SCAN", "program": "dft", "energy_above_hull_meV_per_atom": 0, "magnetic_order": "none"}, "notes_on_the_results": {"notes": ["If it's really a metal, free electrons largely hide the infrared lines.", "A separate calculation of its harmonic spectrum, by frozen waves, found no imaginary mode at its own wavevectors."]}, "run_times": {"this_property": ["r²SCAN relaxation in a fixed cell, 7 runs (6 atoms, 605 k-points, 1 step): 5 to 7 s each on 16 vCPUs (AMD EPYC), summing to 41 s.", "r²SCAN DFPT Γ-point phonons with their ground state, 3 runs (6 atoms, 605 k-points): 2.7 to 2.9 min each on 16 vCPUs (AMD EPYC), summing to 8.3 min.", "Together these used 2.4 vCPU-hours."]}}